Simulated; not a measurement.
{"formula": "Zr2Ni", "space_group": "I4/mcm", "property": "sound speeds, the Debye temperature, and rough estimates of the thermal conductivity", "method": {"name": "Christoffel's equation for sound, starting from the crystal as relaxed in RPBE", "program": "dft", "run_in": "RPBE", "by_quantity": ["Debye temperature, longitudinal speed of sound, transverse speed of sound: RPBE, from the elastic constants"], "in_general": "The elastic constants, from strained cells in the ground state's own method, give the speeds and the Debye temperature. Cahill's model gives the conductivity of a glass, and Slack's formula a rough one for the crystal, with no scattering calculated and the anharmonicity guessed from Poisson's ratio. In our test on 51 measured crystals, with r²SCAN's elastic constants, Slack's was typically off by a factor of 2.6, either way. The ground state's own program gives the stresses. Our own scripts fit the elastic constants to them, and apply the published formulas."}, "structure": {"cell": {"a": 6.55, "c": 5.292}, "sites": [["Zr", "8h", 0.1635, 0.6635, 0], ["Ni", "4a", 0, 0, 0.25]], "relaxed_in": "RPBE", "starting_structure": "a measured one from the Crystallography Open Database"}, "values": {"longitudinal_sound_speed_of_a_polycrystal_in_km/s": 4.39, "shear_sound_speed_of_a_polycrystal_in_km/s": 1.58, "Debye_mean_of_the_sound_speeds_in_km/s": 1.75, "highest_sound_speed_in_any_direction_in_km/s": 4.6, "lowest_sound_speed_in_any_direction_in_km/s": 0.96, "acoustic_impedance_of_a_polycrystal_in_MRayl": 31.0, "Debye_temperature_from_the_elastic_constants_in_K": 195, "least_lattice_thermal_conductivity_at_300_K_by_Cahill's_model_in_W/(m_K)": 0.55, "lattice_thermal_conductivity_at_300_K_by_Slack's_formula_in_W/(m_K)": null}, "notes_on_the_results": {"notes": ["Sound, from the elastic constants by the DFT code's RPBE: in a polycrystal 4.39 km/s lengthwise and 1.58 in shear, from a bulk modulus of 112 GPa, a shear modulus of 17.7 GPa and a density of 7.05 g/cm³. Its acoustic impedance is 31.0 MRayl.", "The three waves' speeds in km/s are 4.60, 1.73 and 0.96 along a; 4.59, 1.73 and 1.73 along c. Over all directions they range from 0.96 to 4.60.", "Debye temperature: 195 K, from a mean speed of 1.75 km/s, which is over the single crystal's directions and weights the slowest waves most.", "Cahill's model gives 0.55 W/(m K) at 300 K for the conductivity that its lattice would have as a glass, which is roughly the least that it could have.", "In RPBE it is a metal, whose electrons carry and scatter heat, so Slack's estimate is left out."]}, "run_times": {"this_calculation": ["RPBE relaxation in a fixed cell for the elastic constants, 4 runs (6 atoms, 13×13×13 k-mesh): from 51 s (4 steps) to 96 s (5 steps) on 16 vCPUs (AMD EPYC), summing to 4.5 min."]}}